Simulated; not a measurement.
{"formula": "K3CdF6", "space_group": "P2_1/c", "property": "Bader charges", "method": {"name": "r²SCAN, with Bader's analysis of the density", "program": "our DFT code", "known_error": "In our tests on over 100 crystals, our DFT code's and VASP's mean charges of an element differed by 0.01 e in the median, and by about 0.3 e at most, in perchlorates, where our DFT code's match a calculation with all the electrons."}, "notes": ["A Bader charge is not an oxidation state: in a salt it's usually smaller, and in an alloy it also counts how the atoms share the space.", "Our own script averages the atoms' charges, and gives any maximum of the density on a bond between two like atoms of a non-metal or metalloid to those atoms.", "Electrons between the atoms, as in an electride, count as an atom's unless the density has a maximum there.", "The remaining notes are on the crystal's structure and ground state.", "Without a U, r²SCAN can turn an insulating oxide or halide with moments into a metal.", "r²SCAN can give a metal moments that are too large, or that the real one lacks, and can choose the wrong order."], "caution": "The crystal's structure or ground state is in some doubt; see the notes after the results.", "structure": {"cell": {"a": 6.208, "b": 6.533, "c": 10.696, "beta": 124.55}, "sites": [["K", "2a", 0, 0, 0], ["K", "4e", 0.2239, 0.0587, 0.7453], ["Cd", "2d", 0.5, 0, 0.5], ["F", "4e", 0.1761, 0.18, 0.4523], ["F", "4e", 0.2518, 0.7315, 0.4271], ["F", "4e", 0.3909, 0.0569, 0.276]], "relaxed_in": "r²SCAN", "starting_structure": "a calculated one from the Alexandria database"}, "values": {"mean_charges_e": {"K": 0.9, "Cd": 1.63, "F": -0.72}, "mean_basin_volumes_Å3": {"K": 19.7, "Cd": 12.9, "F": 17.6}}, "ground_state": {"method": "r²SCAN", "program": "our DFT code", "energy_above_hull_meV_per_atom": 20, "magnetic_order": "ferromagnetic", "kind_of_order_is_decided_in_this_method": false}, "notes_on_the_results": {"notes": ["The remaining notes are on the crystal's structure and ground state.", "The magnetic order is undecided, since the lowest states are too close to rank with confidence."]}, "run_times": {"this_property": ["Our DFT code, r²SCAN single point with Bader charges (20 atoms, 240 k-points, spin-polarised): 67 s on 16 vCPUs (AMD EPYC)."]}}